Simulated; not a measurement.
{"formula": "Cu2In2TeS3", "space_group": "C2", "property": "point defect", "of": {"defect": "N on S's site", "site": ["S", "2b", 0, 0.1974, 0.5]}, "method": {"name": "r²SCAN supercell at one k-point, searched from several starting structures in PBEsol, corrected for its size, and set against HSE06's band edges", "program": "VASP 6.6.1, with our DFT code for the band edges and the permittivity, and pydefect 0.10.1 for the correction", "known_error": "Twenty-four acceptors' levels were 0.26 eV from measured ones on average, and mostly too deep; formation energies were 0.5 eV off for Schottky and Frenkel pairs, nearly all in halides, and a like calculation of neutral oxygen vacancies was 0.8 eV off."}, "notes": ["N₂ is taken as no richer than at 1000 K and 1 bar, and all else is at 0 K.", "The remaining notes are on the crystal's structure and ground state.", "r²SCAN puts Cu's and Ag's filled d levels too high, so such a compound's gap is typically 0.6 to 1.1 eV too narrow, and can close."], "caution": "Some of these results are doubtful; see the notes after them.", "structure": {"cell": {"a": 12.778, "b": 5.715, "c": 5.678, "beta": 116.22}, "sites": [["Cu", "4c", 0.1382, 0, 0.415], ["In", "4c", 0.1297, 0.4597, 0.8648], ["Te", "2a", 0, 0.7695, 0], ["S", "2b", 0, 0.1974, 0.5], ["S", "4c", 0.2498, 0.7282, 0.7255]], "relaxed_in": "r²SCAN", "starting_structure": "a calculated one from the Open Quantum Materials Database"}, "values": {"host_band_gap_eV": 1.04, "stable_charges": [0, -1], "transition_levels": [{"charges": "0/-1", "above_valence_band_eV": 0.16, "below_conduction_band_eV": 0.88, "kind": "probably a shallow acceptor"}], "formation_energy_with_fermi_level_at_valence_band_top_eV": {"0": 2.98, "-1": 3.15}, "formation_energy_with_fermi_level_in_mid_gap_eV": 2.62, "growth_for_these_energies": {"favours_the_defect": "most", "chemical_potentials_from_elements_at_0_K_eV": {"N": -1.03, "S": -1.05}, "in_equilibrium_with": ["the phases into which the crystal would decompose, in its place", "elemental Cu", "N₂ gas at 1000 K and 1 bar", "solid CuInS₂ from the Materials Project", "solid CuInTe₂ from the Materials Project", "solid InTe (structure by analogy)"]}, "unpaired_electrons": {"0": 1, "-1": 0}}, "ground_state": {"method": "r²SCAN", "program": "our DFT code", "energy_above_hull_meV_per_atom": 29, "magnetic_order": "none"}, "notes_on_the_results": {"notes": ["Charges from +1 to −1 were calculated, in a supercell of 48 atoms whose images lie 10.7 Å apart. There, at one mean-value k-point, away from Γ, VASP relaxed ten defect structures with PBEsol, and then, with r²SCAN, the best at each charge that the defect held. A relaxation stops, often at its first step in the second functional, once it is predicted to gain under 4 meV more in the first or 8 meV in the second, and that gain is counted. One that runs out of steps may have up to 50 meV left. The size correction (after Kumagai and Oba) uses a static permittivity of 11.4 to 12.5 by axis, from our DFT code's perturbation theory with r²SCAN. That functional gives this crystal a direct gap of only 0.34 eV, so the permittivity is a rough one, from a coarse k-mesh that avoids the points of high symmetry. Of two sites it is on the one that is lowest at a charge of −1, by 0.10 eV in PBEsol. Its other charges were started only there, and on another site its levels may differ.", "Aligned by the mean electrostatic potential, HSE06's valence-band top lies 0.59 eV below r²SCAN's, and its conduction-band bottom 0.10 eV above r²SCAN's, whose gap is 0.35 eV with the supercell's settings. These values leave out spin–orbit coupling, which narrows the ground state's gap by 0.02 eV. Unless it is said below, a deep level stays put while those edges move, so its depth changes by that edge's shift.", "At a charge of 0 the hole has a wide orbital made of the band's own states, so that hole's energy is counted from the valence-band top, and moves with it from r²SCAN to HSE06.", "At a charge of −1, it has 2 Cu at 1.97 Å and 2 In at 2.12 Å, where S had 2 Cu at 2.32 Å and 2 In at 2.50 Å. At a charge of 0, with one unpaired electron and 38% of the atoms' spin on two Cu and one N, it has 2 Cu at 1.97 Å and 2 In at 2.13 Å, where S had 2 Cu at 2.32 Å and 2 In at 2.50 Å.", "These energies put the crystal 29 meV per atom above its competing phases of other formulas, which is within the functional's error, so it is taken as level with them, which narrows the chemical potentials' range or fixes them.", "The following capture's numbers are only for information, and aren't settled, since a carrier has a wide orbital, which so small a cell confines. At a charge of 0 the defect can capture an electron from the conduction-band bottom, which frees 0.88 eV. The atoms then move, by 1.3 amu^½ Å in mass-weighted distance, and give 0.07 eV to phonons, so the emission peaks at 0.81 eV. Of that relaxation, 0.05 eV is the correction for the cell's size, mostly for the ions' polarisation beyond it. The motion and its forces are only those within the cell. They relax too little within the cell for the phonons' energy to be told from noise, but by a classical estimate the band is 0.14 eV wide at half its height at 300 K. As it came, that energy is 33 meV, for a Huang–Rhys factor of 2.1, which is only for information. The two states' parabolas cross 2.3 eV up, which is the classical barrier to capture without light. Any error in HSE06's gap passes into these energies.", "With the Fermi level at the valence-band top, the formation energy is 5.58 eV at a charge of +1. By these runs that charge is never stable, and in a larger cell the defect may not keep it.", "The level (0/−1) is probably shallow, since nearly all of its depth is the correction for the cell's size. Only the nearest neighbours are listed, so longer bonds may be left out."]}, "run_times": {"this_property": ["Our DFT code, r²SCAN single point (8 atoms, 48 k-points): 7 s on 4 vCPUs (Intel Xeon 6975P-C).", "Our DFT code, HSE06 single point (8 atoms, 75 k-points): 71 s on 16 vCPUs (AMD EPYC).", "Our DFT code, r²SCAN single point with band energies (8 atoms, 5×5×5 k-mesh, bands at 4 k-points): 12 s on 4 vCPUs (AMD EPYC).", "Our DFT code, r²SCAN DFPT permittivity and Born charges with their ground state (8 atoms, 48 k-points): 5.6 min on 4 vCPUs (Intel Xeon 6975P-C).", "Our DFT code, r²SCAN DFPT Γ-point phonons with their ground state (8 atoms, 48 k-points): 58 min on 4 vCPUs (Intel Xeon 6975P-C).", "pydefect, finite-size charge corrections, 11 runs: 2 s each on 4 vCPUs, summing to 22 s.", "Its runs, timed or not, include those on the perfect crystal, and any on an element, but not those behind its hull of competing phases."]}}